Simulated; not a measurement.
{"formula": "Pd4AuB", "space_group": "C2/c", "property": "orbital make-up of the electronic states", "method": {"name": "r²SCAN, with Löwdin's projections of the states", "program": "our DFT code", "known_error": "In our tests on 61 crystals, our DFT code and VASP agreed within 0.05 eV on a centre and 1 point on a share nine times in ten, but another choice of orbitals often changes a share by 10 to 60% of itself, and typically moves a centre by 0.1 eV, or by 0.3 for an early metal's d and 0.7 for a metal's p."}, "notes": ["Our DFT code projects the states on free atoms' orbitals, made orthogonal by Löwdin's method, and our own script averages over energy, so counts and shares are approximate.", "A shell's centre is the mean energy of the middle 80% of its filled states, over all its element's atoms, and its marks are the means around their 10% and 90% points. Its count includes its share of the bonds, so a formally empty shell has one too.", "Energies are from the Fermi level, and states are counted down to −12 eV, or −17 for B 2p. A shell may have gaps between its marks, so its centre is a mean and needn't be a level. Weight in a distant band can pull a mark far out, and the centre too.", "Densities of states are of both spins, and are converged to about 5%, except beside narrow peaks and in dips. Those at the Fermi level are averaged over about 0.1 eV, so beside a steep edge they take in its tail.", "The rest of the states lies in shells that aren't named, such as most elements' outer s, or in no orbital, as between the atoms. Most metals' empty p shells aren't projected on, so their neighbours' counts and shares take in part of that weight.", "These states are calculated without spin–orbit coupling, which would split Au 5d."], "values": {"filled_shells": {"Pd 4d": {"electrons_per_atom": 9.3, "centre_eV": -2.88, "lower_mark_eV": -5.4, "upper_mark_eV": -1.0}, "Au 5d": {"electrons_per_atom": 9.7, "centre_eV": -3.97, "lower_mark_eV": -5.4, "upper_mark_eV": -1.5}, "B 2p": {"electrons_per_atom": 2.2, "centre_eV": -5.0, "lower_mark_eV": -6.3, "upper_mark_eV": -1.9}}, "states_at_the_fermi_level_per_eV_per_atom": 0.3, "mean_states_per_eV_per_atom_in_ranges_from_the_fermi_level": {"−1.5 to 0 eV": 1.11, "−0.3 to 0 eV": 0.29, "0 to 0.3 eV": 0.3, "0 to 1.5 eV": 0.29}, "shares_at_the_fermi_level_percent": {"Pd 4d": 51, "B 2p": 10, "Au 5d": 6, "the rest": 33}, "states_at_the_fermi_level_per_eV_per_atom_of_its_element": {"Pd 4d": 0.23, "Au 5d": 0.11, "B 2p": 0.17}}, "structure": {"cell": {"a": 12.815, "b": 4.956, "c": 5.652, "beta": 107.41}, "sites": [["Pd", "8f", 0.0968, 0.0904, 0.9472], ["Pd", "8f", 0.1955, 0.403, 0.6394], ["Au", "4e", 0, 0.4024, 0.25], ["B", "4c", 0.25, 0.25, 0]], "relaxed_in": "r²SCAN", "starting_structure": "a calculated one from the Alexandria database"}, "ground_state": {"method": "r²SCAN", "program": "our DFT code", "energy_above_hull_meV_per_atom": 0, "magnetic_order": "none"}, "notes_on_the_results": {"notes": ["Within 1.5 eV of the Fermi level the density of states, per eV and atom and averaged over about 0.1 eV, is highest (2.00) at −1.00 eV. Within 1.5 eV of the Fermi level it is lowest (0.26) at +1.30 eV."]}, "run_times": {"this_property": ["Our DFT code, r²SCAN single point with density of states (12 atoms, 448 k-points, 2,352-point k-mesh for the density of states): 65 s on 16 vCPUs (AMD EPYC)."]}}